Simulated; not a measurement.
{"formula": "CuAl", "space_group": "C2/m", "property": "dilute substitutional solute", "of": {"solute": "Mn"}, "method": {"name": "r²SCAN supercell, relaxed in a fixed cell and corrected for its strain", "program": "dft", "known_error": "In pure non-magnetic metals, plain r²SCAN missed 22 measured heats of solution by 0.13 eV on average and up to 0.5, 32 changes of volume by 0.6 Å³ and up to 3.8, with transition metals' the worst, and 18 bindings with a vacancy by 0.07 eV and up to 0.2, and all three heats at saturation were 0.3 to 0.7 eV too high; no compound was checked."}, "notes": ["One atom of Mn took the place of one of Cu or Al in a supercell of 80 atoms that repeats every 10.6 Å, and the atoms were relaxed in the fixed cell. Each of six unlike sites was calculated.", "An element's sites are numbered in the order in which the structure lists them."], "structure": {"cell": {"a": 11.989, "b": 4.064, "c": 6.859, "beta": 124.98}, "sites": [["Cu", "2a", 0, 0, 0], ["Cu", "4i", 0.1088, 0, 0.4455], ["Cu", "4i", 0.2579, 0, 0.2753], ["Al", "2d", 0, 0.5, 0.5], ["Al", "4i", 0.1557, 0, 0.8499], ["Al", "4i", 0.3773, 0, 0.7591]], "relaxed_in": "r²SCAN", "starting_structure": "a measured one from the Crystallography Open Database"}, "values": {"replaces": "Cu", "site": ["Cu", "4i", 0.1088, 0, 0.4455], "heat_of_solution_from_its_element_eV": 0.06, "chemical_potential_of_the_replaced_atom_for_that_heat_from_its_element_eV": -0.32, "replaces_at_saturation": "Al", "site_at_saturation": ["Al", "2d", 0, 0.5, 0.5], "heat_of_solution_at_saturation_eV": 0.55, "change_of_volume_Å3_per_solute_atom": 2.6, "solute_moment_μB": 2.9}, "ground_state": {"method": "r²SCAN", "program": "dft", "energy_above_hull_meV_per_atom": 0, "magnetic_order": "none"}, "notes_on_the_results": {"notes": ["Its heat of solution on Cu2 is 0.06 eV, counted from antiferromagnetic δ-Mn (space group Im-3m, lower in r²SCAN than its usual form). That is for the growth of the host that favours the solute most, with a chemical potential, counted from the element at 0 K, of −0.32 eV for Cu, in equilibrium with solid CuAl₂ from the Materials Project. The heat would be 0.16 eV on Al1, 0.17 eV on Al2, 0.26 eV on Cu3, 0.31 eV on Cu1 and 0.36 eV on Al3, in the growth that favours each. So those differences needn't be site preferences. The Mn prefers the site of Cu2 to that of Al1 by 0.19 eV where the host is grown poorest in Cu, and the site of Al1 to that of Cu2 by 0.01 eV where it is poorest in Al. At saturation the heat on Al1 is 0.55 eV, with chemical potentials, counted from the elements at 0 K, of −0.40 eV for Mn and −0.26 eV for Al, in equilibrium with solid MnCuAl₂ from the Materials Project and solid Cu₉Al₄ from the Materials Project. The higher the heat at saturation, the less dissolves.", "With the Mn on Cu2, relaxing moves the nearest atoms: 7 Al by 0.01 Å inwards on average; 4 Cu by 0.02 Å outwards on average. The Mn ends 0.02 Å off the site, and as nearest neighbours has 7 Al at 2.50 to 2.64 Å and 4 Cu at 2.60 to 2.63 Å. By the cell's stress and the host's bulk modulus, each atom of Mn would swell the crystal by 2.6 Å³, or 19% of a mean atom's volume. The Mn has a moment of 2.86 μB. A real solute's may fluctuate or be screened, which this calculation can't show, and its size and heat depend on it. The cell has a net moment of 2.75 μB, along the solute's.", "On Al1 the Mn would change the volume by +1.1 Å³, has a moment of 3.74 μB, and has 6 Cu at 2.42 to 2.58 Å and 6 Al at 2.84 Å. On Al2 it would change the volume by +0.9 Å³, has a moment of 3.92 μB, and has 6 Cu at 2.50 to 2.70 Å and 4 Al at 2.82 Å. On Cu3 it would change the volume by +3.0 Å³, has a moment of 2.70 μB, and has 7 Al at 2.40 to 2.65 Å and 4 Cu at 2.57 to 2.61 Å. On Cu1 it would change the volume by +4.2 Å³, has a moment of 3.01 μB, and has 6 Al at 2.52 to 2.63 Å and 4 Cu at 2.55 Å.", "No site between the atoms was calculated. Each cell was relaxed again after the Mn had been pushed 0.3 Å off its place, so that no symmetry could hold it. That gained no more than 0.02 eV. A lower form may still have been missed. Zero-point motion and the entropy of vibrations are left out."]}, "run_times": {"this_property": ["Choice of a supercell: 3 s on 16 vCPUs (AMD EPYC).", "r²SCAN single point (10 atoms, 1,176 k-points): 2.4 min on 4 vCPUs (Intel Xeon 6975P-C).", "r²SCAN single point, 13 runs: from 34 s (10 atoms, 1,176 k-points) to 12 min (80 atoms, 147 k-points, spin-polarised) on 16 vCPUs (AMD EPYC), summing to 57 min.", "r²SCAN single point (80 atoms, 147 k-points, spin-polarised): 6.9 min on 32 vCPUs (AMD EPYC).", "r²SCAN relaxation in a fixed cell, 24 runs (80 atoms, 16 k-points): from 40 s (4 steps) to 4.5 min (spin-polarised, 6 steps) on 16 vCPUs (AMD EPYC), summing to 55 min.", "Together these used 34 vCPU-hours.", "Its runs, timed or not, include those on the perfect crystal, but not any shared ones behind its elements' energies and its competing phases."]}}